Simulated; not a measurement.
{"formula": "Cs2CuPu3O12", "space_group": "P-1", "property": "Bader charges", "method": {"name": "r²SCAN+U (U = 1 eV on Pu), with Bader's analysis of the density", "program": "our DFT code", "known_error": "In our tests on over 100 crystals, our DFT code's and VASP's mean charges of an element differed by 0.01 e in the median, and by about 0.3 e at most, in perchlorates, where our DFT code's match a calculation with all the electrons."}, "notes": ["Sites are numbered by element in the order of the structure's list, and are given only where an element's atoms differ by 0.05 e or more.", "A Bader charge is not an oxidation state: in a salt it's usually smaller, and in an alloy it also counts how the atoms share the space.", "Our own script averages the atoms' charges, and gives any maximum of the density on a bond between two like atoms of a non-metal or metalloid to those atoms.", "The values leave out spin–orbit coupling.", "The remaining notes are on the crystal's structure and ground state.", "With spin–orbit coupling a gap in r²SCAN+U is usually too narrow, so it needn't be nearer the real one than the gap without.", "r²SCAN+U can choose the wrong magnetic order, or give one to a crystal that really has none.", "With a U, an order of the f orbitals can distort a crystal far more than it really does."], "caution": "The crystal's structure or ground state is in some doubt; see the notes after the results.", "values": {"mean_charges_e": {"Cs": 0.92, "Cu": 1.34, "Pu": 2.76, "O": -0.95}, "charges_of_unlike_sites_e": {"Pu1": 2.79, "Pu2": 2.78, "Pu3": 2.7, "O1": -0.9, "O2": -1.01, "O3": -0.87, "O4": -0.98, "O5": -0.94, "O6": -1.04}, "mean_basin_volumes_Å3": {"Cs": 38.8, "Cu": 8.8, "Pu": 13.6, "O": 15.4}}, "structure": {"cell": {"a": 7.213, "b": 7.305, "c": 7.607, "alpha": 64.37, "beta": 64.57, "gamma": 64.85}, "sites": [["Cs", "2i", 0.3777, 0.3755, 0.3689], ["Cu", "1a", 0, 0, 0], ["Pu", "1b", 0, 0, 0.5], ["Pu", "1c", 0, 0.5, 0], ["Pu", "1d", 0.5, 0, 0], ["O", "2i", 0.0403, 0.7015, 0.0631], ["O", "2i", 0.0655, 0.6935, 0.6732], ["O", "2i", 0.0827, 0.067, 0.6524], ["O", "2i", 0.3012, 0.355, 0.9493], ["O", "2i", 0.3012, 0.9329, 0.9545], ["O", "2i", 0.3376, 0.9297, 0.3012]], "relaxed_in": "r²SCAN+U (U = 1 eV on Pu)", "starting_structure": "a calculated one from the Alexandria database"}, "ground_state": {"method": "r²SCAN+U", "program": "our DFT code", "energy_above_hull_meV_per_atom": 71, "magnetic_order": "ferromagnetic", "kind_of_order_is_decided_in_this_method": false}, "notes_on_the_results": {"notes": ["The remaining notes are on the crystal's structure and ground state.", "The crystal's relaxation began in space group R-3m with 18 atoms in the primitive cell, and didn't keep that symmetry.", "The ground state's moments on plutonium are the spins alone, without the orbital moments that spin–orbit coupling brings. The real moments on plutonium, and their order, may be quite different, or they may vanish.", "The magnetic order is undecided, since the lowest states are too close to rank with confidence.", "The crystal has moments on Cu, which has no U, and in our tests on such compounds the gap in r²SCAN+U was typically a third of HSE06's."]}, "run_times": {"this_property": ["Our DFT code, r²SCAN+U single point with Bader charges (18 atoms, 144 k-points, spin-polarised): 96 s on 16 vCPUs (AMD EPYC)."]}}